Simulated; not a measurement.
{"formula": "CsIF8", "space_group": "P4/nmm", "property": "relaxed structure and formation energy", "method": {"name": "r²SCAN", "program": "dft", "known_error": "On oxides and halides in our tests, it missed measured formation enthalpies by 0.07 eV per atom and volumes by 1% on average. Its competing phases and elements may have used any of our builds. Put on one zero, their energies agreed within 0.13 meV per atom in nine of ten, but about one magnetic run in fifty ended in another state."}, "notes": ["A learned potential took the relaxation's first steps, and DFT finished it. No distortion of lower symmetry was looked for, except any that an order of spins or orbitals brings, so the crystal may be unstable against one.", "The values with spin–orbit coupling rest on a further run, with no atom moved. All the others leave it out.", "The hull is built from a list of measured and predicted phases of these elements, in the same method. Most of those were relaxed by a learned potential and then loosely by DFT, which in a few left the potential's cell as it was.", "A label such as F1 counts that element's sites, in the structure's order.", "The formation energy is relative to bcc Cs, solid I₂ and F₂ molecules.", "Our list of phases has no other structure of this formula, so none was compared.", "The gap of a halide in r²SCAN is typically 25 to 35% too narrow, by our tests."], "structure": {"origin_choice": 2, "cell": {"a": 7.861, "c": 5.154}, "sites": [["Cs", "2a", 0.75, 0.25, 0], ["I", "2c", 0.25, 0.25, 0.3854], ["F", "8i", 0.25, 0.0443, 0.583], ["F", "8j", 0.105, 0.105, 0.1817]], "relaxed_in": "r²SCAN", "before_relaxation": {"source": "a guess, made by putting other elements into another crystal's structure, and relaxing or resizing it with learned potentials", "space_group": "P4/nmm", "origin_choice": 2, "cell": {"a": 7.81, "c": 5.235}, "sites": [["Cs", "2a", 0.75, 0.25, 0], ["I", "2c", 0.25, 0.25, 0.3825], ["F", "8i", 0.25, 0.0422, 0.5769], ["F", "8j", 0.1036, 0.1036, 0.1814]]}}, "values": {"formation_energy_eV_per_atom": -1.809, "energy_above_hull_meV_per_atom": 0, "cohesive_energy_eV_per_atom": 2.71, "band_gap_eV": 2.57, "gap_is_direct": false, "least_direct_gap_eV": 2.58, "density_g_per_cm3": 4.29, "volume_Å3_per_atom": 15.93, "magnetic_order": "none", "formation_energy_with_spin_orbit_eV_per_atom": -1.799, "band_gap_with_spin_orbit_eV": 2.58, "least_direct_gap_with_spin_orbit_eV": 2.59, "dimensions_of_bonding": 3, "is_polar": false, "nearest_neighbours_Å": {"I–F": 1.91, "Cs–F": 3.16}, "neighbours": {"Cs": "12 F at 3.16 Å [4 more F at 3.79 Å]", "I": "8 F (4 at 1.91 and 4 at 1.92 Å) [IF₈ square antiprism]", "F1": "1 I at 1.91 Å and 1 Cs at 3.16 Å", "F2": "1 I at 1.92 Å and 2 Cs at 3.16 Å"}, "lowest_mixture_of_other_formulas": [{"formula": "IF7", "space_group": "Aea2", "share_of_atoms": 0.6, "formation_energy_eV_per_atom": -1.428, "structure_is_from": "the Materials Project"}, {"formula": "Cs2IF7", "space_group": "C2/c", "share_of_atoms": 0.25, "formation_energy_eV_per_atom": -2.253, "structure_is_from": "Alexandria"}, {"formula": "CsF2", "space_group": "I4/mmm", "share_of_atoms": 0.15, "formation_energy_eV_per_atom": -2.049, "structure_is_from": "Alexandria"}], "energy_above_that_mixture_meV_per_atom": -81}, "notes_on_the_results": {"notes": ["The relaxed crystal is itself among the listed phases, one built by analogy with a form of CsReF₈.", "No moments survive from a start with parallel spins.", "The band gap is indirect, from a point near k = (0, 0, 0.25) to Γ. The least direct gap lies at Γ. Here k is in the reciprocal axes of the conventional cell."]}, "run_times": {"relaxation_and_ground_state": ["The learned potential PET-MAD, first guess at the structure, which DFT may not use (20 atoms): 11 s on 4 vCPUs (AMD EPYC).", "r²SCAN single point, 3 runs (20 atoms): from 10 s (45 k-points, spin-polarised) to 34 s (175 k-points) on 4 vCPUs, summing to 57 s.", "r²SCAN relaxation (20 atoms, 45 k-points, 7 steps): 45 s on 4 vCPUs (Intel Xeon).", "r²SCAN single point with band energies (20 atoms, 24 k-points, bands at 39 k-points): 6 s on 16 vCPUs (Intel Xeon).", "r²SCAN single point with band energies (20 atoms, 24 k-points, bands at 12 k-points): 18 s on 4 vCPUs (Intel Xeon).", "r²SCAN+SOC single point with band energies (20 atoms, 24 k-points, bands at 11 k-points): 28 s on 16 vCPUs (Intel Xeon).", "Together these used 18 vCPU-minutes."]}}